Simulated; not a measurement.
{"property": "binding of a point defect to a dislocation", "host": "AlSb", "host_structure": "zinc-blende", "dislocation": "90° Shockley partial", "burgers_vector": "1/6⟨112⟩, 2.52 Å long", "line": "⟨110⟩", "glide_plane": "{111}", "core": "Al core", "form": "glide set, with the double-period reconstruction", "defect": "P in place of Al", "series": ["Substitutes for Al, and its vacancy, at the 90° Shockley partial (Al core; double period) in AlSb, by defect", "P in place of Al at the dislocations of AlSb, by dislocation"], "definition": "The defect's energy in the perfect crystal less that at its best place found at the core, each over the same cell without it, so that a positive value means attraction. The defect is defined by the atoms added and removed, and may take any shape. The main value has the Fermi level at the middle of each method's own gap, and on each side the charge that HSE06 makes stable there, among those found. The cores' own bands keep their filling. The guest has left its site and is bonded to Al, as when it changes places with a neighbour, both at the core and in the perfect crystal. No start had the guest and that neighbour far apart, which may be lower still.", "cell": "A periodic cell of 576 atoms, 17.5 Å long along the line, has two straight dislocations of opposite sign, joined by a ribbon of intrinsic stacking fault. Each lies 21 Å from the nearest other, and the cell was strained to cancel its mean stress, except along the line. The two cores are chemically unlike, and can carry opposite charges, which shifts each one's electrostatic potential. One dislocation takes the defect.", "method": "Plane-wave PAW DFT in our DFT code, at 0 K, with no vibrations or spin–orbit coupling. Every run has a cutoff of 330 eV (the middle of its fade, and below the program's default for many elements), with our DFT code's larger frozen core for Sb, and Gaussian smearing of 0.01 eV. r²SCAN relaxed the structures, at its own lattice. The values in HSE06 and a dielectric-dependent r²SCAN hybrid (9.7% exact exchange, which is 1/ε∞ in r²SCAN) are single points on those. Each supercell's energy follows our DFT code's search for lower electronic states, magnetic ones included. The reference is a perfect supercell of 576 atoms with the same length along the line. Forces are under 0.02 eV/Å, at the k-point (¼, ¼, ¼). Charged cells have Kumagai and Oba's correction, with r²SCAN's static permittivity (a mean of 11.6), and the two cells are aligned by the potential at the atoms farthest from the cores. A charge counts only where our own test finds its carriers bound to the defect, and not spread through the cell or along a core. A carrier that only a hybrid's own relaxation would trap is missed.", "search": "At the core the learned potential PET-MAD made 64 relaxations, from unlike sites and from random leaps. At each charge of the main search another learned potential relaxed 44 starts. DFT relaxed 37 structures: the lowest of those and some sites picked for their strain or bonding, and at other charges its own lowest and some with a bond opened, and some in which the guest had changed places with a neighbour, on selected bonds only. The perfect crystal was searched likewise, with 21 in DFT, some from such a change of places.", "known_errors": "This kind of calculation missed its small check against measurements. In Si, r²SCAN binds neutral O 44% and neutral B 90% more strongly than measured, and neutral Au 53% more weakly, though measurements average over sites. A weaker check of sites, mostly against images of nitride alloys, passed with 9 of 10: in eight cases in GaN, AlN and diamond (four from one experiment) r²SCAN puts the solute on the observed side of the core, as its size alone would, and in GaN it picks the dislocation that gathers more Al, but not the one that gathers more Mg. Binding energies in other hosts, and the charge levels, are unchecked. In 15 repeats, a cell with 1.8 times the atoms changed r²SCAN's binding by 0.025 eV (3%) on average, and by up to 0.08 eV (20%) for a charged dopant in GaAs. In 5, a longer line changed it by 0.016 eV (1%) on average. In 29 random cases, two searches from different seeds, one twice as wide and neither with exchanges of atoms, gave main values within 0.05 eV in 25. For a vacancy and an interstitial in SiC they differed by 0.6 and 0.7 eV (19 and 66%). In 6 cases the energy at some charge differed by over 0.1 eV, so the other charges and the levels are less sure. On 67 bindings in 14 semiconductors, r²SCAN in VASP differed by 0.024 eV (2%) on average, and at most by 0.18 eV (43%), for Cu in InP. That leaves out five in which VASP ended in another spin state, and those in which it gave no value. In 58 tests of r²SCAN, PBEsol and RPBE on small cells, these settings gave forces within 0.5% of those at 600 eV with the default cores.", "doubts": ["Some of these results are doubtful; see the notes after them."], "charge": {"at_the_core": 0, "in_the_perfect_crystal": 0}, "binding_energy_eV": {"r²SCAN": 1.17, "HSE06": 1.21, "dielectric-dependent r²SCAN hybrid": 1.25}, "agreement": "All find attraction. They span 0.08 eV, or 7% of their mean size.", "by_charge": {"+3": {"r²SCAN at the core": "3 Al + 1 Sb at 2.42–2.61 Å, 1.0 μB, but not stable while the clean core is neutral, so the core itself may hold these carriers", "r²SCAN in the perfect crystal": "not calculated"}, "+2": {"r²SCAN at the core": "3 Al + 1 Sb at 2.42–2.61 Å, 0.0 μB", "r²SCAN in the perfect crystal": "3 Al + 1 Sb at 2.49–2.62 Å, 0.0 μB", "binding_eV": {"r²SCAN": 1.97, "HSE06": 1.97}}, "+1": {"r²SCAN at the core": "3 Al + 1 Sb at 2.39–2.72 Å, 1.0 μB", "r²SCAN in the perfect crystal": "3 Al + 1 Sb at 2.42–2.80 Å, 1.0 μB", "binding_eV": {"r²SCAN": 1.36, "HSE06": 1.36}}, "0": {"r²SCAN at the core": "3 Al at 2.31–2.35 Å, 0.0 μB", "r²SCAN in the perfect crystal": "3 Al at 2.36 Å, 0.0 μB", "binding_eV": {"r²SCAN": 1.17, "HSE06": 1.21}}, "−1": {"r²SCAN at the core": "not calculated", "r²SCAN in the perfect crystal": "3 Al + 1 Sb at 2.35–2.82 Å, 1.0 μB"}, "−2": {"r²SCAN at the core": "changes the other dislocation's bonds, probably by passing carriers to it", "r²SCAN in the perfect crystal": "3 Al + 1 Sb at 2.33–2.82 Å, 0.0 μB"}}, "charge_levels": {"about": "Transitions between the charges that count, in eV above the perfect crystal's valence edge, so with no shallow, hydrogen-like ones. HSE06 has only the charges that r²SCAN makes stable, or nearly so, in or near its gap, at the core or in the crystal. The core's are given only within the window in which the clean core stays neutral, as judged by the clean array's bands and by opening a bond to trap two carriers.", "r²SCAN": {"crystal's_gap": 1.52, "in_the_perfect_crystal": {"+2/+1": 0.04, "+1/0": 0.42, "0/−2": 1.41}, "window": [0.31, 0.85], "at_the_core": {"+2/0": 0.63}, "binding_eV_with_the_Fermi_level_at_the_window's_ends": [1.7, 1.17]}, "HSE06": {"crystal's_gap": 1.79, "in_the_perfect_crystal": {"+2/+1": 0.28, "+1/0": 0.6, "0/−2": 1.61}, "window": [0.37, 1.15], "at_the_core": {"+2/0": 0.82}, "binding_eV_with_the_Fermi_level_at_the_window's_ends": [1.88, 1.21]}}, "by_place": {"about": "r²SCAN's binding at each unlike place that it relaxed, with the charge 0 there and in the perfect crystal. It leaves out 8 where the defect didn't hold that charge or the other dislocation changed, which may be lower. In the crystal the guest has changed places with a neighbour, so a place where it has kept its site is omitted, unless that is the best. Where the guest has left its site, x and y are its own, and the volume is that site's.", "columns": ["x from the core's middle (Å)", "y", "the clean site's volume (% over the crystal's)", "nearest atoms", "binding (eV)"], "rows": [[-4.6, -0.8, 0.2, "3 Al at 2.31–2.35 Å", 1.17], [4.6, -0.8, 1.4, "3 Al at 2.32–2.36 Å", 1.14], [1.0, -0.8, -2.1, "3 Al at 2.32–2.37 Å", 1.04], [-3.0, -4.4, 4.8, "3 Al at 2.36–2.37 Å", 0.54], [3.9, 2.8, -3.0, "3 Al + 1 Sb at 2.32–2.89 Å", 0.21]]}, "structures_in_r²SCAN": {"about": "Of the main states. Atoms are given in Å from the guest, with z along the line, and at the core y normal to {111}. The crystal's nearest neighbours are 2.68 Å apart. A Löwdin charge depends on its basis, and suits only a comparison of the two places.", "clean_core": {"period_ang": 8.74, "in_8.74_ang_of_line": {"rings_of_3_4_5_or_7_atoms": {"5": 4, "7": 8}, "atoms_without_their_four_usual_neighbours": {"Al bonded to 1 Al and 3 Sb": 4}}, "shortest_and_longest_bonds_ang": {"Al–Sb": [2.62, 2.8], "Al–Al": [2.6, 2.6]}, "least_and_greatest_bond_angle_deg": [91, 136]}, "at_the_core": {"ang_from_the_core's_middle": 4.7, "side": "away from the extra half-plane (stretched)", "clean_site's_Voronoi_volume_percent_over_the_crystal's": 0.2, "clean_site's_neighbours": {"Al": 1, "Sb": 3}, "electron's_potential_energy_at_the_clean_site_over_the_far_atoms'_eV": 0.83, "nearest_atoms": "3 Al at 2.31–2.35 Å", "ang_off_its_site": 3.32, "host_atoms_that_moved_over_0.3_bonds": 1, "Lowdin_charge_e": -0.44, "moment_added_to_the_cell_muB": 0.0, "shape": "The guest has left its site and is bonded to Al, as when it changes places with a neighbour. The clean site is the one that it has left.", "atoms": ["P 0.00 0.00 0.00", "Al 1.08 0.79 -1.88", "Al -2.19 0.81 0.08", "Al 0.51 -2.29 0.12", "Sb 1.75 1.03 2.67", "Sb -1.90 -3.48 0.20", "Sb 0.95 3.53 -1.98", "Sb -3.67 0.03 -2.00", "Sb 0.00 0.06 -4.18", "Sb -3.51 0.05 2.30", "Sb 3.67 0.09 -2.31", "Sb 1.88 -3.43 -1.97", "Sb 2.06 -3.17 2.29", "Sb -2.71 3.51 0.18", "Al -0.26 4.49 0.17", "Sb 0.98 3.76 2.44", "Al -3.21 -2.62 -2.00", "Sb 0.09 0.08 4.74", "Al -3.21 -2.62 2.39"]}, "in_the_perfect_crystal": {"nearest_atoms": "3 Al at 2.36 Å", "ang_off_its_site": 3.18, "host_atoms_that_moved_over_0.3_bonds": 1, "Lowdin_charge_e": -0.39, "moment_added_to_the_cell_muB": 0.0, "relaxation_volume_from_the_cell's_pressure_ang3": -0.7, "shape": "The guest has left its site and is bonded to Al, as when it changes places with a neighbour.", "atoms": ["P 0.00 0.00 0.00", "Al 2.31 0.47 0.00", "Al -1.15 0.47 -2.01", "Al -1.15 0.47 2.01", "Sb 0.00 -2.95 0.00", "Sb -1.26 3.12 -2.19", "Sb -1.26 3.12 2.19", "Sb 2.53 3.12 0.00", "Sb -3.69 -0.49 2.14", "Sb -3.69 -0.49 -2.14", "Sb 3.70 -0.49 2.13", "Sb 3.70 -0.49 -2.13", "Sb -0.01 -0.48 4.28", "Sb -0.01 -0.48 -4.28", "Al -2.51 3.99 0.00", "Al 1.26 4.00 2.18", "Al 1.26 4.00 -2.18"]}}, "notes_on_the_results": {"doubts": ["At the main charge, a state 0.12 eV lower in r²SCAN was set aside, as the other dislocation's bonds had changed in it."]}, "run_times": ["r²SCAN relaxation of the host alone in the dipole's cell, with a search for lower electronic states, in our DFT code (576 atoms): 659 s on 32 vCPUs (AMD EPYC).", "a search of a defect's sites and shapes, with the learned potential PET-MAD, 2 runs (576 atoms): 213 to 264 s each on 16 vCPUs (AMD EPYC 9755, Intel Xeon).", "r²SCAN relaxation of the defect in the dipole's cell, with a search for lower electronic states, in our DFT code, 37 runs (576 atoms): 36 to 197 s each on one H100.", "relaxations with a learned potential, and not DFT, 10 runs (576 atoms): 2 to 9 s each on one shared H100.", "r²SCAN relaxation of the host after the guest has left, in the dipole's cell, with a search for lower electronic states, in our DFT code, 4 runs (576 atoms): 37 to 39 s each on one H100.", "HSE06 single point of the defect in the dipole's cell, with a search for lower electronic states, in our DFT code, 4 runs (576 atoms): 65 to 73 s each on one H100.", "HSE06 single point of the host alone in the dipole's cell, with a search for lower electronic states, in our DFT code (576 atoms): 63 s on one H100.", "r²SCAN relaxation of carriers that the clean core traps, in the dipole's cell, with a search for lower electronic states, in our DFT code, 2 runs (576 atoms): 35 to 84 s each on one H100.", "HSE06 single point of carriers that the clean core traps, in the dipole's cell, with a search for lower electronic states, in our DFT code (576 atoms): 69 s on one H100.", "dielectric-dependent r²SCAN hybrid single point of the defect in the dipole's cell, with a search for lower electronic states, in our DFT code (576 atoms): 96 s on one H100.", "dielectric-dependent r²SCAN hybrid single point of the host alone in the dipole's cell, with a search for lower electronic states, in our DFT code (576 atoms): 90 s on one H100.", "r²SCAN relaxation of the host alone in the perfect supercell, with a search for lower electronic states, in our DFT code (576 atoms): 31 s on one H100.", "r²SCAN relaxation of the defect in the perfect supercell, with a search for lower electronic states, in our DFT code, 21 runs (576 atoms): 34 to 84 s each on one H100.", "HSE06 single point of the defect in the perfect supercell, with a search for lower electronic states, in our DFT code, 5 runs (576 atoms): 63 to 69 s each on one H100.", "HSE06 single point of the host alone in the perfect supercell, with a search for lower electronic states, in our DFT code (576 atoms): 67 s on one H100.", "dielectric-dependent r²SCAN hybrid single point of the defect in the perfect supercell, with a search for lower electronic states, in our DFT code (576 atoms): 95 s on one H100.", "dielectric-dependent r²SCAN hybrid single point of the host alone in the perfect supercell, with a search for lower electronic states, in our DFT code (576 atoms): 93 s on one H100."]}